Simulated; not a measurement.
{"material": "amorphous SiO₂/largely crystalline HfO₂ with an oxide layer of 75% La and 25% Tc", "family": "dipole layers between amorphous silica and largely crystalline hafnia", "design": {"dopant": "La", "codopant": "Tc", "share": 25}, "added_cations_1e14_per_cm2": {"La": 5.44, "Tc": 1.81}, "method": "Learned potentials made this structure. NEP89 quenched the two films, and PET-MAD relaxed them, and then, with every mass set to 25 u, melted the middle of the stack at 5000 K, held it at 3200 K for 4.5 ps, cooled it to 1400 K in 9 ps and then to 100 K, and relaxed it. r²SCAN at 500 eV (PAW, Γ point, dipole correction) then relaxed it for up to 12 steps, towards 0.12 eV/Å. Atoms tagged 0 stayed where the potentials put them, and those tagged 2 moved as one body. The undoped stacks' and crystalline oxides' values were calculated beforehand in the DFT code, with the same PAW files. A threshold shift is the vacuum step of a blank, which is the same stack with a layer of HfO₂, less this stack's. In trials with Tc alone, no chain of bonds joined the silica to the hafnia in 8 of 11 cells. The shift of such a cell is that of two separate faces with the oxide between them, and not of a bonded gate stack.", "check_against_measurements": "This method missed its check: for six elements, differences between mean shifts were 0.32 V off, where 0.25 was allowed and predicting no change gives 0.44. That supports a large change's direction, and not its size. The other quantities are unchecked. No measured shift was compared for Tc.", "limits": "There is no silicon channel, gate metal or fixed charge, and the layer was put at the interface by hand. The potentials have no explicit long-range electrostatics. PET-MAD's energies favour large dipoles more than r²SCAN's do, so it probably exaggerates differences between layers. The slab's free faces can set its gap. The melt's height is fixed by an assumed volume for each oxide, which the added thickness mostly repeats.", "note": "This is one small glass. Its step scatters from glass to glass by 0.6 to 1.2 V, depending on the layer, so only the mean of many is a prediction. A state's shares are as the DFT code divides it among the atoms, and another division would give other shares.", "zero_of_the_shifts": "The blank only adds HfO₂ to HfO₂, which should shift nothing, yet its vacuum step lies 0.26 ± 0.05 V from that of the stack with no layer, for an unknown cause. So the zero of these shifts is unsure by about that much, and those from the blank were mostly more negative than the measured ones.", "threshold_shift_of_all_cells_V": {"mean": -0.511, "standard_error": 0.071, "cells": 113, "mean_from_the_stack_with_no_layer": -0.247}, "r2SCAN": {"vacuum_step_hafnia_less_silica_eV": -1.49, "slab_gap_eV": 0.808, "highest_filled_state_shares": {"Si": 0.03, "O": 0.96, "Hf": 0.0, "La": 0.02, "Tc": 0.0}, "lowest_empty_state_shares": {"Si": 0.0, "O": 0.51, "Hf": 0.01, "La": 0.0, "Tc": 0.47}, "threshold_shift_V": -0.423, "largest_force_left_eV_per_angstrom": 0.113, "dopants": {"La": {"effective_coordination_number": 5.31, "oxygen_bond_angstrom": 2.432, "share_of_its_oxygens_on_Si": 0.42, "share_of_its_oxygens_on_Hf": 0.46}, "Tc": {"effective_coordination_number": 3.72, "oxygen_bond_angstrom": 1.724, "share_of_its_oxygens_on_Si": 0.12, "share_of_its_oxygens_on_Hf": 0.38}}, "Si_O_Si_bridges": 41, "oxygens_on_one_Si": 14, "O_O_bonds": 0}, "structure_from_the_learned_potentials": {"cell_angstrom": [10.5, 10.5, 30.0], "elements": "Si Si O O O O Si Si O Si Si Si O O Si O O O O O Si Si Si O Si Si O O Si Si O Si O O O O O Si Si O O O O O O O O O O O Si O Si O O O Si O O O Si O O O O O O O O Si Si O O O O O O O O Hf Hf O Hf Hf O O Hf O O Hf Hf O O O Hf O O O O O O O Hf O O Hf Hf Hf Hf O O Hf Hf O O O Hf Hf O O O O O O Hf O O Hf Hf O O O O Hf O O Hf O O O Hf O Hf O La O O La O O O O La O O Tc O O Tc La O O La La O O O O", "tags": "010100010111011111010101011000001110111100011011101101011010000110011010122222112222222112211212121211111112222112212221112122121212211111221111111111111111111111111111", "positions_angstrom": [[0.085, 1.847, 6.144], [1.058, 8.222, 9.22], [5.733, 1.923, 8.806], [10.149, 1.966, 12.135], [9.48, 2.924, 5.512], [9.494, 8.159, 6.084], [8.336, 3.964, 6.139], [2.128, 9.214, 15.824], [6.788, 7.422, 5.854], [2.753, 2.986, 10.891], [7.01, 1.782, 9.805], [2.337, 0.0, 11.096], [6.843, 3.628, 5.565], [0.041, 5.524, 14.792], [4.567, 8.674, 11.036], [3.639, 7.95, 12.166], [6.034, 8.78, 11.715], [7.285, 7.157, 18.707], [8.656, 5.58, 6.035], [8.227, 9.749, 12.711], [0.212, 9.227, 6.435], [10.348, 3.365, 11.422], [4.4, 2.756, 8.411], [9.184, 4.369, 12.075], [8.275, 7.118, 6.516], [8.66, 7.221, 9.663], [1.454, 9.285, 10.405], [4.267, 8.167, 5.072], [3.259, 9.254, 5.822], [3.869, 7.798, 8.191], [1.657, 8.867, 5.711], [5.261, 3.991, 5.826], [6.874, 0.502, 10.767], [7.937, 5.941, 10.454], [2.403, 8.215, 14.547], [4.216, 2.88, 5.201], [3.903, 10.129, 10.801], [5.307, 3.366, 12.974], [7.413, 9.58, 11.347], [3.552, 3.496, 9.574], [1.594, 2.156, 5.594], [10.28, 0.24, 5.948], [2.362, 7.375, 8.619], [4.7, 7.939, 9.587], [1.983, 0.184, 12.649], [8.092, 7.309, 8.136], [8.389, 1.477, 9.026], [2.225, 1.504, 10.464], [6.459, 4.511, 12.452], [3.715, 9.208, 7.393], [7.721, 4.56, 11.348], [8.227, 8.636, 10.316], [5.203, 6.975, 5.751], [9.957, 8.336, 14.701], [8.313, 3.641, 7.72], [1.579, 0.135, 15.395], [8.116, 7.61, 17.344], [0.012, 2.103, 7.745], [10.316, 7.214, 9.624], [4.516, 6.73, 7.191], [3.172, 1.799, 5.872], [5.078, 5.465, 5.126], [3.427, 1.845, 7.482], [0.092, 7.039, 12.405], [9.979, 3.511, 9.836], [3.462, 0.288, 5.315], [4.916, 3.97, 7.438], [3.905, 3.072, 12.057], [7.242, 3.253, 10.486], [9.313, 2.744, 8.613], [3.848, 8.308, 13.758], [0.502, 9.185, 8.053], [6.101, 0.175, 16.67], [4.362, 4.26, 23.115], [1.885, 2.505, 24.873], [4.694, 6.01, 24.927], [9.944, 2.503, 24.927], [1.885, 6.008, 24.873], [9.14, 6.4, 17.05], [9.776, 4.542, 16.598], [3.251, 9.507, 23.4], [7.134, 9.509, 24.871], [5.839, 7.756, 24.501], [0.588, 4.252, 24.502], [4.362, 0.758, 23.116], [1.834, 7.758, 22.914], [0.587, 7.754, 24.501], [5.718, 1.877, 13.382], [5.435, 4.78, 17.332], [0.59, 0.753, 24.502], [8.502, 9.506, 23.4], [8.789, 9.038, 17.715], [8.217, 9.449, 21.326], [9.614, 0.754, 23.115], [2.424, 4.159, 20.628], [7.084, 7.754, 22.914], [8.116, 3.768, 16.059], [1.885, 9.505, 24.873], [3.294, 6.363, 16.227], [7.136, 6.009, 24.874], [8.591, 5.964, 21.32], [0.523, 9.956, 20.501], [9.25, 4.162, 20.417], [4.929, 9.406, 19.266], [0.6, 3.011, 16.375], [4.044, 8.054, 20.351], [0.942, 2.29, 18.184], [3.251, 6.009, 23.4], [5.837, 0.756, 24.502], [4.693, 9.506, 24.926], [7.132, 2.505, 24.872], [4.49, 0.164, 17.808], [0.917, 7.217, 20.967], [9.945, 6.004, 24.924], [1.834, 4.256, 22.917], [9.782, 3.667, 18.506], [8.501, 2.503, 23.401], [8.502, 6.004, 23.399], [4.691, 2.51, 24.928], [3.174, 9.597, 21.328], [8.447, 2.594, 21.276], [2.486, 0.871, 18.813], [9.612, 4.252, 23.116], [10.192, 0.72, 18.129], [3.251, 2.509, 23.4], [7.084, 0.756, 22.915], [0.892, 2.59, 20.355], [5.836, 4.258, 24.503], [4.272, 3.277, 17.924], [7.082, 4.258, 22.917], [0.597, 5.281, 20.616], [1.834, 0.759, 22.915], [9.612, 7.755, 23.112], [7.781, 7.724, 20.708], [3.803, 1.884, 16.611], [2.446, 3.762, 18.601], [0.059, 9.289, 18.662], [3.319, 2.439, 21.318], [4.363, 7.758, 23.113], [9.944, 9.504, 24.926], [1.934, 0.758, 20.785], [2.914, 6.191, 21.222], [5.902, 5.622, 19.142], [5.391, 1.866, 18.816], [6.201, 5.594, 15.112], [4.36, 9.85, 14.021], [8.508, 0.538, 15.192], [3.46, 1.444, 14.256], [8.142, 6.553, 13.65], [3.994, 6.768, 18.644], [4.575, 4.268, 19.922], [5.068, 7.419, 14.306], [6.672, 9.558, 14.644], [7.074, 7.712, 16.123], [3.453, 9.187, 16.798], [2.496, 7.005, 17.57], [1.152, 8.408, 16.952], [1.448, 3.809, 11.444], [9.826, 6.838, 13.879], [8.063, 1.468, 17.032], [1.965, 8.002, 19.421], [1.235, 5.903, 17.8], [6.084, 2.575, 20.97], [10.199, 0.297, 13.637], [7.29, 4.309, 19.668], [9.816, 7.742, 19.849], [4.701, 4.067, 14.3], [5.748, 7.01, 20.679]]}, "structure_after_r2SCAN": {"cell_angstrom": [10.5, 10.5, 30.0], "elements": "Si Si O O O O Si Si O Si Si Si O O Si O O O O O Si Si Si O Si Si O O Si Si O Si O O O O O Si Si O O O O O O O O O O O Si O Si O O O Si O O O Si O O O O O O O O Si Si O O O O O O O O Hf Hf O Hf Hf O O Hf O O Hf Hf O O O Hf O O O O O O O Hf O O Hf Hf Hf Hf O O Hf Hf O O O Hf Hf O O O O O O Hf O O Hf Hf O O O O Hf O O Hf O O O Hf O Hf O La O O La O O O O La O O Tc O O Tc La O O La La O O O O", "tags": "010100010111011111010101011000001110111100011011101101011010000110011010122222112222222112211212121211111112222112212221112122121212211111221111111111111111111111111111", "positions_angstrom": [[0.085, 1.847, 6.144], [1.062, 8.216, 9.211], [5.733, 1.923, 8.806], [10.199, 1.892, 12.109], [9.48, 2.924, 5.512], [9.494, 8.159, 6.084], [8.336, 3.964, 6.139], [2.237, 9.093, 15.823], [6.788, 7.422, 5.854], [2.771, 2.963, 10.899], [7.015, 1.755, 9.788], [2.382, -0.041, 11.096], [6.843, 3.628, 5.565], [0.098, 5.372, 14.773], [4.612, 8.609, 11.036], [3.728, 7.853, 12.181], [6.084, 8.728, 11.712], [7.465, 7.053, 18.696], [8.656, 5.58, 6.035], [8.28, 9.719, 12.674], [0.212, 9.227, 6.435], [10.367, 3.306, 11.416], [4.4, 2.756, 8.411], [9.195, 4.285, 12.087], [8.275, 7.118, 6.516], [8.685, 7.19, 9.646], [1.466, 9.271, 10.411], [4.267, 8.167, 5.072], [3.259, 9.254, 5.822], [3.869, 7.798, 8.191], [1.657, 8.867, 5.711], [5.261, 3.991, 5.826], [6.884, 0.455, 10.729], [7.987, 5.903, 10.449], [2.525, 8.1, 14.553], [4.216, 2.88, 5.201], [3.94, 10.063, 10.821], [5.332, 3.334, 12.95], [7.442, 9.55, 11.317], [3.566, 3.487, 9.589], [1.594, 2.156, 5.594], [10.28, 0.24, 5.948], [2.362, 7.375, 8.619], [4.72, 7.901, 9.58], [2.063, 0.13, 12.665], [8.092, 7.309, 8.136], [8.399, 1.468, 9.016], [2.279, 1.467, 10.481], [6.489, 4.48, 12.451], [3.715, 9.208, 7.393], [7.75, 4.522, 11.333], [8.27, 8.607, 10.308], [5.203, 6.975, 5.751], [10.136, 8.2, 14.6], [8.313, 3.641, 7.72], [1.689, 0.018, 15.433], [8.333, 7.474, 17.349], [0.012, 2.103, 7.745], [10.336, 7.189, 9.61], [4.516, 6.73, 7.191], [3.172, 1.799, 5.872], [5.078, 5.465, 5.126], [3.427, 1.845, 7.482], [0.252, 6.799, 12.343], [9.983, 3.495, 9.843], [3.462, 0.288, 5.315], [4.916, 3.97, 7.438], [3.91, 3.063, 12.078], [7.249, 3.218, 10.489], [9.313, 2.744, 8.613], [3.974, 8.19, 13.767], [0.502, 9.185, 8.053], [6.222, -0.023, 16.668], [4.534, 4.173, 23.116], [2.057, 2.418, 24.874], [4.866, 5.923, 24.928], [10.116, 2.416, 24.928], [2.058, 5.92, 24.875], [9.382, 6.266, 17.123], [9.885, 4.396, 16.595], [3.424, 9.42, 23.401], [7.306, 9.422, 24.872], [6.011, 7.669, 24.502], [0.76, 4.165, 24.504], [4.534, 0.671, 23.117], [2.006, 7.671, 22.915], [0.759, 7.666, 24.502], [5.753, 1.833, 13.303], [5.58, 4.697, 17.316], [0.762, 0.666, 24.504], [8.674, 9.419, 23.401], [8.987, 8.917, 17.703], [8.367, 9.36, 21.312], [9.786, 0.667, 23.116], [2.592, 4.068, 20.618], [7.256, 7.666, 22.915], [8.235, 3.608, 16.096], [2.057, 9.418, 24.874], [3.242, 6.26, 16.168], [7.308, 5.922, 24.875], [8.751, 5.871, 21.322], [0.688, 9.861, 20.55], [9.422, 4.077, 20.429], [5.073, 9.27, 19.245], [0.763, 2.925, 16.389], [4.191, 7.966, 20.376], [1.086, 2.192, 18.187], [3.423, 5.922, 23.401], [6.009, 0.669, 24.503], [4.866, 9.419, 24.928], [7.304, 2.418, 24.873], [4.625, 0.039, 17.804], [1.061, 7.128, 20.988], [10.117, 5.917, 24.926], [2.006, 4.169, 22.918], [9.946, 3.562, 18.516], [8.673, 2.416, 23.402], [8.674, 5.917, 23.401], [4.864, 2.423, 24.929], [3.374, 9.53, 21.332], [8.614, 2.513, 21.277], [2.624, 0.731, 18.817], [9.784, 4.165, 23.117], [10.335, 0.62, 18.168], [3.424, 2.422, 23.401], [7.256, 0.668, 22.917], [1.074, 2.502, 20.366], [6.009, 4.17, 24.504], [4.444, 3.166, 17.913], [7.254, 4.171, 22.918], [0.76, 5.192, 20.632], [2.006, 0.672, 22.916], [9.785, 7.668, 23.114], [7.932, 7.636, 20.711], [3.962, 1.759, 16.617], [2.62, 3.628, 18.59], [0.232, 9.203, 18.712], [3.497, 2.354, 21.313], [4.535, 7.671, 23.114], [10.116, 9.417, 24.928], [2.096, 0.671, 20.797], [3.084, 6.115, 21.2], [6.102, 5.516, 19.119], [5.551, 1.738, 18.808], [6.377, 5.447, 15.068], [4.484, 9.724, 14.058], [8.635, 0.364, 15.205], [3.587, 1.346, 14.232], [8.255, 6.487, 13.575], [4.121, 6.702, 18.591], [4.736, 4.194, 19.889], [5.172, 7.285, 14.342], [6.826, 9.353, 14.635], [7.321, 7.518, 16.099], [3.536, 8.998, 16.847], [2.646, 6.933, 17.575], [1.27, 8.239, 16.939], [1.458, 3.771, 11.445], [9.954, 6.691, 13.805], [8.193, 1.251, 17.068], [2.111, 7.946, 19.437], [1.461, 5.82, 17.991], [6.24, 2.5, 20.982], [10.276, 0.195, 13.587], [7.464, 4.211, 19.657], [9.975, 7.655, 19.872], [4.783, 3.985, 14.33], [5.899, 6.906, 20.646]]}, "run_times": ["melt and quench of 2 cells with the learned potential PET-MAD, 64 runs (168 atoms): 2,134 to 11,784 s each on 4 vCPUs (AMD EPYC, Intel Xeon).", "r²SCAN relaxation, 128 runs (168 atoms): 155 to 1,141 s each on 16 vCPUs (AMD EPYC, Intel Xeon).", "HSE06 single point, 4 runs (168 atoms): 984 to 2,833 s each on 16 vCPUs (AMD EPYC, Intel Xeon)."]}